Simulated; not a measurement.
{"formula": "Cd3(AsO4)2", "space_group": "P2_1/c", "property": "relaxed structure and formation energy", "method": {"name": "r²SCAN", "program": "dft", "known_error": "On oxides and halides in our tests, it missed measured formation enthalpies by 0.07 eV per atom and volumes by 1% on average. Its competing phases and elements may have used any of our builds. Put on one zero, their energies agreed within 0.13 meV per atom in nine of ten, but about one magnetic run in fifty ended in another state."}, "notes": ["A learned potential took the relaxation's first steps, and DFT finished it. No distortion of lower symmetry was looked for, except any that an order of spins or orbitals brings, so the crystal may be unstable against one.", "The hull is built from a list of measured and predicted phases of these elements, in the same method. Most of those were relaxed by a learned potential and then loosely by DFT, which in a few left the potential's cell as it was.", "A label such as Cd1 counts that element's sites, in the structure's order.", "The formation energy is relative to hcp Cd, black As (not its usual form) and O₂ molecules.", "The gap of an oxide of Zn, Cd, In or tetravalent Sn in r²SCAN is often half the real one."], "structure": {"cell": {"a": 9.283, "b": 12.048, "c": 6.634, "beta": 98.36}, "sites": [["Cd", "4e", 0.0513, 0.1165, 0.1557], ["Cd", "4e", 0.2817, 0.0809, 0.666], ["Cd", "4e", 0.356, 0.692, 0.6305], ["As", "4e", 0.082, 0.6366, 0.8922], ["As", "4e", 0.3931, 0.0877, 0.187], ["O", "4e", 0.0764, 0.2043, 0.5972], ["O", "4e", 0.0787, 0.5669, 0.6697], ["O", "4e", 0.1204, 0.5624, 0.1089], ["O", "4e", 0.2115, 0.7345, 0.8759], ["O", "4e", 0.2644, 0.0761, 0.9812], ["O", "4e", 0.2921, 0.1341, 0.3617], ["O", "4e", 0.47, 0.5383, 0.7518], ["O", "4e", 0.477, 0.6813, 0.3457]], "relaxed_in": "r²SCAN", "before_relaxation": {"source": "a measured one from the Crystallography Open Database", "space_group": "P2_1/c", "cell": {"a": 9.285, "b": 11.936, "c": 6.599, "beta": 98.45}, "sites": [["Cd", "4e", 0.0525, 0.1177, 0.1558], ["Cd", "4e", 0.2845, 0.0821, 0.6666], ["Cd", "4e", 0.3535, 0.6909, 0.6288], ["As", "4e", 0.083, 0.6358, 0.8934], ["As", "4e", 0.3946, 0.0887, 0.1891], ["O", "4e", 0.0772, 0.2024, 0.596], ["O", "4e", 0.081, 0.5647, 0.6686], ["O", "4e", 0.1252, 0.5606, 0.1119], ["O", "4e", 0.2102, 0.7341, 0.8731], ["O", "4e", 0.2657, 0.0774, 0.9807], ["O", "4e", 0.2936, 0.137, 0.3651], ["O", "4e", 0.4685, 0.5392, 0.7539], ["O", "4e", 0.4726, 0.6819, 0.345]]}}, "values": {"formation_energy_eV_per_atom": -1.429, "energy_above_hull_meV_per_atom": 0, "cohesive_energy_eV_per_atom": 3.87, "band_gap_eV": 2.39, "gap_is_direct": false, "least_direct_gap_eV": 2.54, "density_g_per_cm3": 5.57, "volume_Å3_per_atom": 14.12, "magnetic_order": "none", "dimensions_of_bonding": 3, "is_polar": false, "nearest_neighbours_Å": {"As–O": 1.68, "Cd–O": 2.12}, "neighbours": {"Cd1": "6 O at 2.21 to 2.48 Å", "Cd2 and Cd3": "5 O at 2.12 to 2.41 Å", "As1 and As2": "4 O at 1.68 to 1.71 Å [AsO₄ tetrahedron, angles 101 to 117°]", "O1, O2, O3, O4, O7 and O8": "1 As at 1.69 to 1.71 Å and 2 Cd at 2.19 to 2.47 Å", "O5 and O6": "1 As at 1.68 to 1.69 Å and 2 Cd (1 at 2.12 to 2.13 and 1 at 2.45 to 2.48 Å)"}, "shortest_distances_of_other_pairs_Å": {"Cd–Cd": 3.53}, "lowest_mixture_of_other_formulas": [{"formula": "Cd2As2O7", "space_group": "P-1", "share_of_atoms": 0.846, "formation_energy_eV_per_atom": -1.427, "structure_is_by_analogy": true}, {"formula": "CdO", "space_group": "Fm-3m", "share_of_atoms": 0.154, "formation_energy_eV_per_atom": -1.257, "structure_is_from": "the Materials Project"}], "energy_above_that_mixture_meV_per_atom": -28}, "measured": ["Measured at an unlisted temperature: a = 9.285 Å, b = 11.936 Å, c = 6.599 Å and β = 98.45° (Engel and Klee, Zeitschrift für Kristallographie 132, 332, 1970; COD 8103650). The relaxed volume is 1.5% larger. In the measured cell, the relaxed fractional coordinates put every atom within 0.06 Å of its measured place.", "Measured on Cd3(AsO4)2 (phase not stated): formation enthalpy -1934.3 kJ/mol (298.15 K).", "Measured: volume 13.91 Å³/atom (diffraction)."], "notes_on_the_results": {"notes": ["Through its 6 O, Cd1 shares edges with 1 Cd and 1 As, and corners with 4 Cd (Cd–O–Cd 110 to 132°) and 4 As. Through its 5 O, Cd2 shares corners with 5 Cd (Cd–O–Cd 108 to 132°) and 5 As. Through its 5 O, Cd3 shares edges with 2 Cd, and corners with 1 Cd (Cd–O–Cd 108°) and 5 As. Through its 4 O, As1 shares corners with 8 Cd. Through its 4 O, As2 shares an edge with 1 Cd, and corners with 6 Cd.", "The Cd₂As₂O₇ in the mixture lies 7 meV per atom below a measured form, which is in space group C2/m (COD 2200093).", "Another structure of this formula, in space group P2_1/c too but with its atoms arranged differently, lies 24 meV per atom above the crystal.", "The relaxed crystal is itself among the listed phases, one from the Materials Project, and the Materials Project or the COD lists a sample in its space group.", "No moments survive from a start with parallel spins.", "The band gap is indirect, from a point near k = (0.42, 0.06, −0.5) to Γ. The least direct gap lies at Γ. Here k is in the reciprocal axes of the conventional cell."]}, "run_times": {"relaxation_and_ground_state": ["The learned potential PET-MAD, first guess at the structure, which DFT may not use (52 atoms): 20 s on 4 vCPUs (Intel Xeon).", "r²SCAN single point, 2 runs (52 atoms): 15 s (12 k-points, spin-polarised) and 23 s (63 k-points) on 16 vCPUs (AMD EPYC).", "r²SCAN relaxation (52 atoms, 12 k-points, 5 steps): 21 s on 16 vCPUs (AMD EPYC).", "r²SCAN single point with band energies, 3 runs (52 atoms, 12 k-points): from 18 s (bands at 10 k-points) to 39 s (bands at 64 k-points) on 16 vCPUs (AMD EPYC), summing to 81 s.", "Together these used 39 vCPU-minutes."]}}